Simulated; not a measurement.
{"formula": "KNd(CO3)2", "space_group": "Pmn2_1", "property": "orbital make-up of the electronic states", "method": {"name": "r²SCAN, with Löwdin's projections of the states", "program": "our DFT code", "known_error": "In our tests on 61 crystals, our DFT code and VASP agreed within 0.05 eV on a centre and 1 point on a share nine times in ten, but another choice of orbitals often changes a share by 10 to 60% of itself, and typically moves a centre by 0.1 eV, or by 0.3 for an early metal's d and 0.7 for a metal's p."}, "notes": ["Our DFT code projects the states on free atoms' orbitals, made orthogonal by Löwdin's method, and our own script averages over energy, so counts and shares are approximate.", "A shell's centre is the mean energy of the middle 80% of its filled states, over all its element's atoms, and its marks are the means around their 10% and 90% points. Its count includes its share of the bonds, so a formally empty shell has one too.", "What a shell has below the lowest energy that is counted, as in the 2s bands of N, O and F, is left out, so its count can be short.", "Energies are from the valence-band top, and states are counted down to −12 eV, or −17 for K 3p. A shell may have gaps between its marks, so its centre is a mean and needn't be a level. Weight in a distant band can pull a mark far out, and the centre too.", "The shares of the highest filled and the lowest empty state are means over any states that are degenerate with them. Those within 0.3 eV can differ, since a flatter band nearby can outweigh that state.", "The rest of the states lies in shells that aren't named, such as most elements' outer s, or in no orbital, as between the atoms. Most metals' empty p shells aren't projected on, so their neighbours' counts and shares take in part of that weight.", "The d shell of Nd is wide enough to take in part of the neighbours' states, so its weight in the filled states can be too high.", "The remaining notes are on the crystal's structure and ground state.", "Nd is calculated as trivalent, with its 4f electrons held in the core, so their moment and levels are left out. Its PAW file is pslibrary's, regenerated with an added f projector that was set by agreement with VASP.", "The gap in r²SCAN is usually too narrow, but the 4f levels that are left out, above all Pr's and Tb's, can really lie inside a wide gap, and make the real one narrower still."], "structure": {"cell": {"a": 9.754, "b": 6.495, "c": 8.538}, "sites": [["K", "4b", 0.2377, 0.0456, 0], ["Nd", "2a", 0, 0.4666, 0.2325], ["Nd", "2a", 0, 0.5317, 0.7343], ["C", "2a", 0, 0.9091, 0.2305], ["C", "2a", 0, 0.9734, 0.7454], ["C", "4b", 0.2496, 0.5376, 0.9253], ["O", "2a", 0, 0.1048, 0.2122], ["O", "2a", 0, 0.1696, 0.7504], ["O", "2a", 0, 0.8667, 0.8729], ["O", "2a", 0, 0.8762, 0.6131], ["O", "4b", 0.1137, 0.8079, 0.2381], ["O", "4b", 0.1337, 0.4713, 0.4923], ["O", "4b", 0.1387, 0.4651, 0.984], ["O", "4b", 0.2455, 0.6164, 0.7863]], "relaxed_in": "r²SCAN", "starting_structure": "a calculated one from the Materials Project"}, "values": {"filled_shells": {"K 3p": {"electrons_per_atom": 6.0, "centre_eV": -11.71, "lower_mark_eV": -11.8, "upper_mark_eV": -11.6}, "Nd 5d": {"electrons_per_atom": 1.2, "centre_eV": -3.78, "lower_mark_eV": -7.4, "upper_mark_eV": -0.9}, "C 2p": {"electrons_per_atom": 1.4, "centre_eV": -5.87, "lower_mark_eV": -6.6, "upper_mark_eV": -5.3}, "O 2p": {"electrons_per_atom": 4.7, "centre_eV": -3.04, "lower_mark_eV": -6.9, "upper_mark_eV": -0.8}}, "shares_within_0.3_eV_of_the_valence_band_top_percent": {"O 2p": 95, "Nd 5d": 3, "the rest": 1}, "shares_within_0.3_eV_of_the_conduction_band_bottom_percent": {"Nd 5d": 59, "C 2p": 25, "O 2p": 12, "the rest": 4}, "shares_of_the_highest_filled_state_percent": {"O 2p": 97, "Nd 5d": 1, "the rest": 1}, "shares_of_the_lowest_empty_state_percent": {"Nd 5d": 65, "C 2p": 25, "O 2p": 8, "the rest": 2}}, "ground_state": {"method": "r²SCAN", "program": "our DFT code", "energy_above_hull_meV_per_atom": 0, "magnetic_order_without_4f_moments": "none"}, "notes_on_the_results": {"notes": ["The highest energy at which K 3p holds most of the states is −11.62 eV, and the next band begins 2.85 eV above that."]}, "run_times": {"this_property": ["Our DFT code, r²SCAN single point with density of states (40 atoms, 36 k-points, 378-point k-mesh for the density of states): 2.5 min on 16 vCPUs (AMD EPYC)."]}}